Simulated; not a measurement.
{"formula": "HfTiO4", "space_group": "I4_1/a", "property": "point defect", "of": {"defect": "Al on Ti's site"}, "method": {"name": "DD-RSH-CAM supercell at one k-point, with the atoms held where r²SCAN left them after a search in PBEsol, and corrected for its size", "program": "VASP 6.6.1, with our DFT code for the band gap and the permittivities, and pydefect 0.10.1 for the correction", "known_error": "Four deep acceptors' levels were 0.4 to 1.2 eV deeper than measured."}, "notes": ["Charges from +1 to −1 were calculated, in a supercell of 96 atoms whose images lie 9.9 Å apart. There, at one mean-value k-point, away from Γ, VASP relaxed eleven defect structures with PBEsol, and then, with r²SCAN, the best at each charge that the defect held. A relaxation stops, often at its first step in the second functional, once it is predicted to gain under 4 meV more in the first or 8 meV in the second, and that gain is counted. One that runs out of steps may have up to 50 meV left. The size correction (after Kumagai and Oba) uses a static permittivity of 16 to 34 by axis.", "VASP then ran DD-RSH-CAM on three of the defect's structures and on the perfect cell, with the atoms held. Those are the states that were stable in r²SCAN or might become so, and the hybrid hasn't tested any other charge. The valence-band top is the perfect cell's highest level, moved by r²SCAN's step from its k-point to the true top, and the gap of 6.0 eV is DD-RSH-CAM's by our DFT code. These values leave out spin–orbit coupling, which hardly changes the ground state's gap. DD-RSH-CAM's share of exact exchange falls from 100% at short range to 19% at long range, which is the inverse of the crystal's electronic permittivity, and is half way between at 0.3 Å. Where a band edge is made of d levels whose shell isn't full, DD-RSH-CAM's gap can be far too wide: by 1 to 3 eV in the monoxides from MnO to NiO (Liu et al., 2020, J. Phys.: Condens. Matter 32, 015502). In our tests it is 0.7 eV too wide in TiO₂, whose shell is empty, and in LiCoO₂, whose cobalt has no moment, it is 6.5 eV where HSE06 gives 4.2.", "This Al has no valence electron left to give once the defect's charge is −1, so at +1 the further holes are on the host's atoms. Only the nearest neighbours are listed, so longer bonds may be left out.", "The remaining notes are on the crystal's structure and ground state.", "In a wide-gap oxide of Ti, V, Nb, Ta, Mo or W, the gap in r²SCAN is typically 0 to 15% below the measured edge of absorption, by our tests."], "caution": "Some of these results are doubtful; see the notes after them.", "structure": {"origin_choice": 2, "cell": {"a": 4.944, "c": 10.421}, "sites": [["Hf", "4a", 0, 0.25, 0.125], ["Ti", "4b", 0, 0.25, 0.625], ["O", "16f", 0.1862, 0.0172, 0.2885]], "relaxed_in": "r²SCAN", "starting_structure": "a calculated one from the Alexandria database"}, "values": {"host_band_gap_eV": 5.96, "stable_charges": [1, -1], "transition_levels": [{"charges": "+1/-1", "above_valence_band_eV": 1.53, "below_conduction_band_eV": 4.43}]}, "ground_state": {"method": "r²SCAN", "program": "our DFT code", "energy_above_hull_meV_per_atom": 19, "magnetic_order": "none"}, "notes_on_the_results": {"notes": ["As the Fermi level rises through the gap, the defect's charge goes from +1 to −1. (+1/−1) lies 1.53 eV above the valence-band top and 4.43 eV below the conduction-band bottom. It takes more than one electron at once (negative U), and there the charge 0 lies 0.22 eV higher.", "Counting from the valence-band top, the study from r²SCAN's energies, in HSE06's gap of 5.0 eV, has (+1/0) at 0.79 eV; (0/−1) at 0.82 eV. That puts (+1/0) 4.17 eV and (0/−1) 4.14 eV below HSE06's conduction-band bottom. That study's energy at a charge of 0 isn't plain r²SCAN's, whose self-interaction tends to spread a carrier. The trapped hole's energy is taken from its orbital, as calculated in the same structure without that carrier.", "At a charge of −1, it has 4 O at 1.81 Å, where Ti had 4 O at 1.85 Å. At a charge of +1, it has 5 O at 1.77 to 2.09 Å, where Ti had 4 O at 1.85 Å, and lies 0.5 Å off the site, and one O atom has moved 1.0 Å off its site, and two O have formed a bond of 1.50 Å.", "At a charge of +1, DD-RSH-CAM leaves a force of 1.2 eV/Å, net of any in the perfect cell, on an atom, so that state might gain up to some tenths of an eV by relaxing. With self-interaction taken out, the study in r²SCAN traps a hole 0.82 eV from the valence-band top, at a charge of 0. Methods can differ by half an eV or more on such a carrier, even on one structure."]}, "run_times": {"this_property": ["Our DFT code, r²SCAN DFPT permittivity and Born charges with their ground state (12 atoms, 75 k-points, further k-points of its own for the field's response): 7 s on 16 vCPUs (AMD EPYC).", "Our DFT code, RPA@r²SCAN dielectric matrix at one q-point with its ground state (12 atoms, 9 k-points, 1,143 empty bands, 150 eV screening cutoff): 20 s on 16 vCPUs (AMD EPYC).", "Our DFT code, DD-RSH-CAM single point (12 atoms, 4×4×4 k-mesh): 26 s on 16 vCPUs (AMD EPYC).", "Our DFT code, DD-RSH-CAM's screened stand-in single point with band energies (12 atoms, 4×4×4 k-mesh, bands at 3 k-points): 47 s on 16 vCPUs (AMD EPYC).", "Our DFT code, r²SCAN single point (12 atoms, 75 k-points): 7 s on 4 vCPUs (Intel Xeon).", "Our DFT code, HSE06 single point with band energies (12 atoms, 4×4×4 k-mesh, bands at 3 k-points): 39 s on 16 vCPUs (AMD EPYC).", "Our DFT code, r²SCAN single point with band energies (12 atoms, 147 k-points, bands at 4 k-points): 9 s on 4 vCPUs (AMD EPYC).", "Our DFT code, r²SCAN DFPT Γ-point phonons, permittivity and Born charges with their ground state (12 atoms, 75 k-points, further k-points of its own for the field's response): 19 s on 16 vCPUs (AMD EPYC).", "pydefect, finite-size charge corrections, 22 runs: 2 to 5 s each on 4 vCPUs, summing to 74 s.", "Its runs, timed or not, include those on the perfect crystal, and the semilocal search for the defect's structures."]}}